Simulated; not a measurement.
{"formula": "BaIrH5", "space_group": "Pna2_1", "property": "relaxed structure and formation energy", "method": {"name": "r²SCAN", "program": "dft", "known_error": "On compounds other than oxides and halides in our tests, it missed measured formation enthalpies by 0.06 eV per atom and volumes by 1.6% on average. Its competing phases and elements may have used any of our builds. Put on one zero, their energies agreed within 0.13 meV per atom in nine of ten, but about one magnetic run in fifty ended in another state."}, "notes": ["A learned potential took the relaxation's first steps, and DFT finished it. No distortion of lower symmetry was looked for, except any that an order of spins or orbitals brings, so the crystal may be unstable against one.", "The values with spin–orbit coupling rest on a further run, with no atom moved. All the others leave it out.", "The hull is built from a list of measured and predicted phases of these elements, in the same method. Most of those were relaxed by a learned potential and then loosely by DFT, which in a few left the potential's cell as it was.", "In our tests the cohesive energies of 22 transition metals missed by 0.4 eV per atom on average, and a compound carries its elements' errors in proportion.", "The formation energy leaves out zero-point energy, which matters with so much hydrogen.", "A label such as H1 counts that element's sites, in the structure's order.", "The formation energy is relative to bcc Ba, fcc Ir and H₂ molecules.", "Our list of phases has no other structure of this formula, so none was compared.", "The gap in r²SCAN is typically 20 to 30% too narrow, by our tests.", "With spin–orbit coupling a gap in r²SCAN is usually too narrow, so it needn't be nearer the real one than the gap without."], "structure": {"cell": {"a": 9.578, "b": 6.847, "c": 4.934}, "sites": [["Ba", "4a", 0.1869, 0.1466, 0], ["Ir", "4a", 0.0433, 0.6474, 0.0088], ["H", "4a", 0.0208, 0.5554, 0.3375], ["H", "4a", 0.0783, 0.7885, 0.7541], ["H", "4a", 0.089, 0.8206, 0.2156], ["H", "4a", 0.1167, 0.2664, 0.5058], ["H", "4a", 0.2051, 0.551, 0.0027]], "relaxed_in": "r²SCAN", "before_relaxation": {"source": "a guess, made by putting other elements into another crystal's structure, and relaxing or resizing it with learned potentials", "space_group": "Pna2_1", "cell": {"a": 9.626, "b": 6.846, "c": 4.96}, "sites": [["Ba", "4a", 0.1923, 0.144, 0], ["Ir", "4a", 0.0402, 0.648, 0.0094], ["H", "4a", 0.016, 0.5544, 0.3321], ["H", "4a", 0.0731, 0.7904, 0.7567], ["H", "4a", 0.0819, 0.8251, 0.2117], ["H", "4a", 0.1196, 0.2679, 0.5056], ["H", "4a", 0.2011, 0.5559, 0.0047]]}}, "values": {"formation_energy_eV_per_atom": -0.586, "energy_above_hull_meV_per_atom": 0, "cohesive_energy_eV_per_atom": 3.56, "band_gap_eV": 2.75, "gap_is_direct": false, "least_direct_gap_eV": 2.92, "density_g_per_cm3": 6.87, "volume_Å3_per_atom": 11.56, "magnetic_order": "none", "formation_energy_with_spin_orbit_eV_per_atom": -0.584, "band_gap_with_spin_orbit_eV": 2.53, "least_direct_gap_with_spin_orbit_eV": 2.69, "dimensions_of_bonding": 3, "is_polar": true, "nearest_neighbours_Å": {"Ir–H": 1.62, "Ba–H": 2.64}, "neighbours": {"Ba": "14 H at 2.64 to 3.21 Å", "Ir": "6 H at 1.62 to 1.75 Å [IrH₆ octahedron, angles 73 to 100°]", "H1": "2 Ir at 1.74 and 1.75 Å (141° apart) and 2 Ba at 2.96 and 2.98 Å", "H2, H3 and H5": "1 Ir at 1.62 to 1.68 Å and 3 Ba at 2.64 to 3.00 Å", "H4": "1 Ir at 1.64 Å and 3 Ba (1 at 2.66, 1 at 2.71 and 1 at 3.21 Å)"}, "shortest_distances_of_other_pairs_Å": {"Ir–Ir": 3.29, "Ba–Ir": 3.54}, "lowest_mixture_of_other_formulas": [{"formula": "Ba3Ir2H12", "space_group": "P-3m1", "share_of_atoms": 0.54, "formation_energy_eV_per_atom": -0.674, "structure_is_from": "the Materials Project"}, {"formula": "BaIrH7", "space_group": "Imm2", "share_of_atoms": 0.429, "formation_energy_eV_per_atom": -0.44, "structure_is_from": "our own calculations"}, {"formula": "Ir", "share_of_atoms": 0.032}], "energy_above_that_mixture_meV_per_atom": -34}, "notes_on_the_results": {"notes": ["Through its 14 H, Ba shares faces with 6 Ba and 2 Ir, and edges with 4 Ba and 5 Ir. Through its 6 H, Ir shares faces with 2 Ba, edges with 5 Ba, and corners with 2 Ir (Ir–H–Ir 141°).", "The relaxed crystal is itself among the listed phases, one built by analogy with a form of BaAlH₅.", "No moments survive from a start with parallel spins.", "The band gap is indirect, from Γ to a point near k = (0, 0, 0.36). The least direct gap lies at Γ. Here k is in the reciprocal axes of the conventional cell."]}, "run_times": {"relaxation_and_ground_state": ["The learned potential PET-MAD, first guess at the structure, which DFT may not use (28 atoms): 17 s on 4 vCPUs (AMD EPYC).", "r²SCAN single point, 2 runs (28 atoms): 8 s (16 k-points) and 40 s (36 k-points, spin-polarised) on 4 vCPUs.", "r²SCAN single point (28 atoms, 120 k-points): 10 s on 16 vCPUs (AMD EPYC).", "r²SCAN relaxation (28 atoms, 36 k-points, 8 steps): 9 s on 16 vCPUs (AMD EPYC).", "r²SCAN single point with band energies, 3 runs (28 atoms, 36 k-points): from 7 s (bands at 21 k-points) to 21 s (bands at 65 k-points) on 16 vCPUs, summing to 41 s.", "r²SCAN single point with band energies, 2 runs (28 atoms, 36 k-points, bands at 6 k-points): 26 to 33 s each on 4 vCPUs (Intel Xeon).", "r²SCAN+SOC single point with band energies, 2 runs (28 atoms, 16 k-points): 24 s (bands at 13 k-points) and 33 s (with a search for the band edges over many further k-points) on 16 vCPUs (Intel Xeon).", "Together these used 39 vCPU-minutes."]}}